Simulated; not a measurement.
{"formula": "Ti6CuGa5", "space_group": "Cmmm", "property": "orbital make-up of the electronic states", "method": {"name": "r²SCAN, with Löwdin's projections of the states", "program": "our DFT code", "known_error": "In our tests on 61 crystals, our DFT code and VASP agreed within 0.05 eV on a centre and 1 point on a share nine times in ten, but another choice of orbitals often changes a share by 10 to 60% of itself, and typically moves a centre by 0.1 eV, or by 0.3 for an early metal's d and 0.7 for a metal's p."}, "notes": ["Our DFT code projects the states on free atoms' orbitals, made orthogonal by Löwdin's method, and our own script averages over energy, so counts and shares are approximate.", "A shell's centre is the mean energy of the middle 80% of its filled states, over all its element's atoms, and its marks are the means around their 10% and 90% points. Its count includes its share of the bonds, so a formally empty shell has one too.", "Energies are from the Fermi level, and states are counted down to −12 eV, or −17 for Ti 3d, Ga 4s and Ga 4p. A shell may have gaps between its marks, so its centre is a mean and needn't be a level. Weight in a distant band can pull a mark far out, and the centre too.", "Densities of states are of both spins, and are converged to about 5%, except beside narrow peaks and in dips. Those at the Fermi level are averaged over about 0.1 eV, so beside a steep edge they take in its tail.", "The rest of the states lies in shells that aren't named, such as most elements' outer s, or in no orbital, as between the atoms. Most metals' empty p shells aren't projected on, so their neighbours' counts and shares take in part of that weight."], "caution": "The crystal's structure or ground state is in some doubt; see the notes after the results.", "structure": {"cell": {"a": 3.952, "b": 11.834, "c": 7.828}, "sites": [["Ti", "4k", 0, 0, 0.2509], ["Ti", "8n", 0, 0.3325, 0.2449], ["Cu", "2b", 0.5, 0, 0], ["Ga", "2c", 0.5, 0, 0.5], ["Ga", "4i", 0, 0.1582, 0], ["Ga", "4j", 0, 0.1673, 0.5]], "relaxed_in": "r²SCAN", "starting_structure": "a calculated one from the Alexandria database"}, "values": {"filled_shells": {"Ti 3d": {"electrons_per_atom": 3.0, "centre_eV": -1.56, "lower_mark_eV": -4.5, "upper_mark_eV": -0.3}, "Cu 3d": {"electrons_per_atom": 9.6, "centre_eV": -3.37, "lower_mark_eV": -3.9, "upper_mark_eV": -2.4}, "Ga 4s": {"electrons_per_atom": 1.1, "centre_eV": -6.95, "lower_mark_eV": -9.4, "upper_mark_eV": -3.2}, "Ga 4p": {"electrons_per_atom": 2.5, "centre_eV": -3.13, "lower_mark_eV": -7.2, "upper_mark_eV": -1.0}}, "states_at_the_fermi_level_per_eV_per_atom": 0.62, "mean_states_per_eV_per_atom_in_ranges_from_the_fermi_level": {"−1.5 to 0 eV": 0.73, "−0.3 to 0 eV": 0.64, "0 to 0.3 eV": 0.68, "0 to 1.5 eV": 0.68}, "shares_at_the_fermi_level_percent": {"Ti 3d": 80, "Ga 4p": 13, "Cu 3d": 2, "Ga 4s": 1, "the rest": 5}, "states_at_the_fermi_level_per_eV_per_atom_of_its_element": {"Ti 3d": 0.99, "Cu 3d": 0.16, "Ga 4s": 0.009, "Ga 4p": 0.19}}, "ground_state": {"method": "r²SCAN", "program": "our DFT code", "energy_above_hull_meV_per_atom": 19, "magnetic_order": "ferrimagnetic"}, "notes_on_the_results": {"notes": ["Within 1.5 eV of the Fermi level the density of states, per eV and atom and averaged over about 0.1 eV, is highest (1.02) at the upper end of that range. Within 1.5 eV of the Fermi level it is lowest (0.55) at +0.60 eV.", "The remaining notes are on the crystal's structure and ground state.", "DFT often gives a metal weak moments that the real one lacks, so this one's may not be real."]}, "run_times": {"this_property": ["Our DFT code, r²SCAN single point with density of states (12 atoms, 500 k-points, 2,916-point k-mesh for the density of states, spin-polarised): 85 s on 16 vCPUs (AMD EPYC)."]}}